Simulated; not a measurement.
{"formula": "La3Au8Ge3", "space_group": "C2/m", "property": "relaxed structure and formation energy", "method": {"name": "r²SCAN", "program": "our DFT code", "known_error": "On alloys and other crystals with few anions or none in our tests, it missed measured formation enthalpies by 0.05 eV per atom and volumes by 1.5% on average. Its competing phases and elements may have used any of our builds. Put on one zero, their energies agreed within 0.13 meV per atom in nine of ten, but about one magnetic run in fifty ended in another state."}, "notes": ["A learned potential took the relaxation's first steps, and DFT finished it. No distortion of lower symmetry was looked for, except any that an order of spins or orbitals brings, so the crystal may be unstable against one.", "The values with spin–orbit coupling rest on a further run, with no atom moved. All the others leave it out. In our tests on six compounds, our DFT code and VASP differed by 0.01 eV per atom on average in the coupling's effect on the formation energy.", "The hull is built from a list of measured and predicted phases of these elements, in the same method. Most of those were relaxed by a learned potential and then loosely by DFT, which in a few left the potential's cell as it was.", "In our tests the cohesive energies of 22 transition metals missed by 0.4 eV per atom on average, and a compound carries its elements' errors in proportion.", "The states at the Fermi level are averaged over about 0.1 eV.", "A label such as La1 counts that element's sites, in the structure's order.", "The formation energy is relative to double hcp La, fcc Au and diamond Ge.", "Our list of phases has no other structure of this formula, so none was compared."], "values": {"formation_energy_eV_per_atom": -0.655, "energy_above_hull_meV_per_atom": 38, "cohesive_energy_eV_per_atom": 4.28, "band_gap_eV": 0.0, "states_at_fermi_level_per_eV_per_atom": 0.37, "unenhanced_sommerfeld_coefficient_mJ_per_K2_per_mol_of_atoms": 0.88, "density_g_per_cm3": 12.3, "volume_Å3_per_atom": 21.31, "magnetic_order": "none", "formation_energy_with_spin_orbit_eV_per_atom": -0.668, "band_gap_with_spin_orbit_eV": 0.0, "states_at_fermi_level_with_spin_orbit_per_eV_per_atom": 0.38, "dimensions_of_bonding": 3, "is_polar": false, "nearest_neighbours_Å": {"Au–Ge": 2.52, "La–Au": 3.12}, "neighbours": {"La1": "12 Au at 3.15 to 3.64 Å and 4 Ge at 3.59 Å", "La2": "11 Au at 3.12 to 3.67 Å and 5 Ge (2 at 3.22, 1 at 3.44 and 2 at 3.57 Å)", "Au1": "1 Ge at 2.73 Å, 5 Au (2 at 2.79, 2 at 2.98 and 1 at 3.04 Å) and 4 La (2 at 3.12, 1 at 3.15 and 1 at 3.67 Å)", "Au2": "4 Ge (2 at 2.64, 1 at 2.77 and 1 at 2.82 Å), 2 Au at 2.98 Å and 4 La (2 at 3.28, 1 at 3.29 and 1 at 3.34 Å)", "Au3": "1 Ge at 2.52 Å, 4 Au (2 at 2.79, 1 at 2.85 and 1 at 3.04 Å) and 5 La (2 at 3.32, 2 at 3.35 and 1 at 3.44 Å)", "Au4": "3 Ge (1 at 2.65 and 2 at 2.96 Å), 5 Au (1 at 2.85 and 4 at 2.98 Å) and 4 La (1 at 3.27, 1 at 3.32 and 2 at 3.64 Å)", "Ge1": "8 Au (2 at 2.73, 2 at 2.82 and 4 at 2.96 Å) and 4 La at 3.57 Å [cuboctahedron]", "Ge2": "5 Au at 2.52 to 2.77 Å and 5 La (2 at 3.22, 1 at 3.44 and 2 at 3.59 Å)"}, "shortest_distances_of_other_pairs_Å": {"Ge–Ge": 3.85}, "lowest_mixture_of_other_formulas": [{"formula": "La14Au51", "space_group": "P-6", "share_of_atoms": 0.455, "formation_energy_eV_per_atom": -0.712, "structure_is_from": "the Materials Project"}, {"formula": "LaAu2Ge2", "space_group": "I4/mmm", "share_of_atoms": 0.445, "formation_energy_eV_per_atom": -0.643, "structure_is_by_analogy": true}, {"formula": "La3Au4Ge4", "space_group": "C2/m", "share_of_atoms": 0.1, "formation_energy_eV_per_atom": -0.829, "structure_is_from": "Alexandria"}], "energy_above_that_mixture_meV_per_atom": 38}, "structure": {"cell": {"a": 16.33, "b": 4.617, "c": 9.327, "beta": 121.96}, "sites": [["La", "2a", 0, 0, 0], ["La", "4i", 0.304, 0, 0.2987], ["Au", "4i", 0.1285, 0, 0.8407], ["Au", "4i", 0.1419, 0, 0.4144], ["Au", "4i", 0.3429, 0, 0.9708], ["Au", "4i", 0.4931, 0, 0.692], ["Ge", "2c", 0, 0, 0.5], ["Ge", "4i", 0.33, 0, 0.6893]], "relaxed_in": "r²SCAN", "before_relaxation": {"source": "a calculated one from the Alexandria database", "space_group": "C2/m", "cell": {"a": 16.448, "b": 4.709, "c": 9.256, "beta": 121.78}, "sites": [["La", "2a", 0, 0, 0], ["La", "4i", 0.2989, 0, 0.2913], ["Au", "4i", 0.1307, 0, 0.8413], ["Au", "4i", 0.143, 0, 0.4206], ["Au", "4i", 0.347, 0, 0.9739], ["Au", "4i", 0.4935, 0, 0.6793], ["Ge", "2c", 0, 0, 0.5], ["Ge", "4i", 0.3324, 0, 0.6868]]}}, "notes_on_the_results": {"notes": ["No lower state came from starting with parallel or opposed spins."]}, "run_times": {"relaxation_and_ground_state": ["The learned potential PET-MAD, first guess at the structure, which DFT may not use (14 atoms): 20 s on 4 vCPUs (AMD EPYC).", "Our DFT code, r²SCAN single point, 2 runs (14 atoms): 20 s (120 k-points, light settings) and 23 s (40 k-points, spin-polarised) on 4 vCPUs (AMD EPYC).", "Our DFT code, r²SCAN single point, 11 runs: from 10 s (14 atoms, 144 k-points, light settings) to 36 s (28 atoms, 80 k-points, spin-polarised, light settings) on 16 vCPUs (AMD EPYC), summing to 3.7 min.", "Our DFT code, r²SCAN relaxation (14 atoms, 135 k-points, 7 steps): 29 s on 16 vCPUs (AMD EPYC).", "Our DFT code, r²SCAN single point with band energies (14 atoms, 144 k-points, bands at 228 k-points): 32 s on 16 vCPUs (AMD EPYC).", "Our DFT code, r²SCAN single point with density of states (14 atoms, 80 k-points, 640-point k-mesh for the density of states): 23 s on 16 vCPUs (AMD EPYC).", "Our DFT code, r²SCAN+SOC single point with density of states (14 atoms, 80 k-points, 640-point k-mesh for the density of states): 92 s on 16 vCPUs (AMD EPYC).", "Together these used 1.8 vCPU-hours."]}}